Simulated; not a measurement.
{"formula": "HgSe", "space_group": "P3_221", "property": "point defect", "of": {"defect": "In on Hg's site"}, "method": {"name": "r²SCAN+rVV10 supercell at one k-point, searched from several starting structures in PBEsol, corrected for its size, and set against HSE06's band edges", "program": "VASP 6.6.1, with our DFT code for the band edges and the permittivity, and pydefect 0.10.1 for the correction", "known_error": "Twenty donors' levels were 0.15 eV from measured ones on average, but the seven deeper than 0.1 eV were 0.4 off and the worst 1.4; formation energies were 0.5 eV off for Schottky and Frenkel pairs, nearly all in halides, and a like calculation of neutral oxygen vacancies was 0.8 eV off."}, "notes": ["Charges from +1 to −1 were calculated, in a supercell of 54 atoms whose images lie 12.3 Å apart. There, at one mean-value k-point, away from Γ, VASP relaxed ten defect structures with PBEsol, and then, with r²SCAN+rVV10, the best at each charge that the defect held. A relaxation stops, often at its first step in the second functional, once it is predicted to gain under 4 meV more in the first or 8 meV in the second, and that gain is counted. One that runs out of steps may have up to 50 meV left. The size correction (after Kumagai and Oba) uses a static permittivity of 20 to 29 by axis.", "Only the nearest neighbours are listed, so longer bonds may be left out.", "The remaining notes are on the crystal's structure and ground state.", "Without spin–orbit coupling, a narrow gap in r²SCAN+rVV10 of a compound of Sb, Te, Hg or Tl can be too wide as well as too narrow."], "caution": "Some of these results are doubtful; see the notes after them.", "values": {"host_band_gap_eV": 1.42, "stable_charges": [1, 0], "further_charges_may_be_stable": true, "transition_levels": [{"charges": "+1/0", "above_valence_band_eV": 1.41, "below_conduction_band_eV": 0.02, "kind": "shallow donor"}], "formation_energy_with_fermi_level_at_valence_band_top_eV": {"+1": -0.65, "0": 0.76}, "formation_energy_with_fermi_level_in_mid_gap_eV": 0.06, "growth_for_these_energies": {"favours_the_defect": "most", "chemical_potentials_from_elements_at_0_K_eV": {"In": -1.0, "Hg": 0.0}, "in_equilibrium_with": ["elemental Hg", "solid HgIn₂Se₄ from the Materials Project"]}}, "structure": {"cell": {"a": 4.299, "c": 9.793}, "sites": [["Hg", "3a", 0.3041, 0, "2/3"], ["Se", "3b", 0.4857, 0, "1/6"]], "relaxed_in": "r²SCAN+rVV10", "starting_structure": "a calculated one from the Materials Project"}, "ground_state": {"method": "r²SCAN+rVV10", "program": "our DFT code", "energy_above_hull_meV_per_atom": 0, "magnetic_order": "none"}, "notes_on_the_results": {"notes": ["Aligned by the mean electrostatic potential, HSE06's valence-band top lies 0.24 eV below r²SCAN+rVV10's, and its conduction-band bottom 0.16 eV above r²SCAN+rVV10's, whose gap is 1.02 eV with the supercell's settings. These values leave out spin–orbit coupling, which narrows the ground state's gap by 0.02 eV. Unless it is said below, a deep level stays put while those edges move, so its depth changes by that edge's shift.", "The level (+1/0) is shallow: no deeper state of its electron was found by a search that began in PBEsol, and a hydrogen-like model with a calculated band mass of 0.57 free-electron masses binds it by roughly 0.015 eV.", "At a charge of +1, it has 4 Se at 2.58 to 2.73 Å, where Hg had 2 Se at 2.52 Å, and lies 0.3 Å off the site.", "At a charge of −1 the extra electrons spread widely from each of the search's usual starting structures that settled in PBEsol, whose conduction band lies too low. So four distorted starting structures were relaxed again at a k-point where that band lies 0.48 eV higher. None gave a settled structure with those electrons localised in the gap. A DX centre isn't ruled out.", "With the Fermi level less than 0.65 eV above the valence-band top its energy is below zero, so it would form until it had pushed the Fermi level back."]}, "run_times": {"this_property": ["Our DFT code, r²SCAN single point, 2 runs (6 atoms): 6 s (81 k-points) and 8 s (243 k-points) on 4 vCPUs.", "Our DFT code, r²SCAN single point with band energies, 5 runs (6 atoms): from 3 s (81 k-points, bands at 19 k-points) to 16 s (81 k-points, bands at 69 k-points) on 4 vCPUs, summing to 39 s.", "Our DFT code, HSE06 single point with band energies (6 atoms, 144 k-points, bands at 2 k-points): 47 s on 16 vCPUs (AMD EPYC).", "Our DFT code, r²SCAN DFPT Γ-point phonons, permittivity and Born charges with their ground state (6 atoms, 196 k-points, further k-points of its own for the field's response): 79 s on 4 vCPUs (AMD EPYC 9R45).", "pydefect, finite-size charge corrections, 9 runs: 2 to 3 s each on 4 vCPUs (Intel Xeon), summing to 19 s.", "Its runs, timed or not, include those on the perfect crystal, and any on an element, but not those behind its hull of competing phases."]}}